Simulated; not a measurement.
{"formula": "La4Ga2Sn5", "space_group": "P2/m", "property": "optical response and colour of a metal", "method": {"name": "r²SCAN", "program": "dft", "known_error": "In our tests on 21 metals, its reflectance near 633 nm missed the measured one by 4 percentage points in the median, but by 19 to 28 in copper, TiN and AuAl₂, and in an earlier test by 38 in VN."}, "notes": ["The spectrum is that of independent particles, without local fields or spin–orbit coupling. The free electrons' damping isn't calculated, but taken as 0.1 eV. The transitions between bands are smeared by 0.1 eV, and their lifetimes, which would smooth peaks and dips, are left out.", "A reflectance is a flat surface's at normal incidence, and the colour is that of its mirror reflection in daylight. They and ε are means over polarisations. The film is free-standing and has that mean ε, and the sunlight is AM1.5G. The sphere is far smaller than the wavelength, and a value for a range is a mean over photon energy.", "r²SCAN misplaces the f levels of La, so the transitions from or to them are unreliable.", "The lowest plasmon is taken as the first energy at which ε₁ rises through zero with an ε₂ under 2, or under 5 if that zero is sharp. The strongest peak of energy loss can lie far higher. Over 8 eV ε₁ often grazes zero, so the plasmon can be many eV wide, and another zero could have counted. Its energy hasn't been tested against measurement."], "values": {"unscreened_plasma_energy_of_free_electrons_eV": 2.94, "least_unscreened_plasma_energy_over_polarisations_eV": 2.45, "polarisation_of_plasmon_and_onset": "in the direction in which the crystal conducts best", "lowest_plasmon_eV": 12.84, "interband_onset_eV": null, "reflectance_percent": {"450 nm": 49, "550 nm": 51, "633 nm": 52, "650 nm": 52}, "permittivity_at_633_nm": {"ε1": -0.03, "ε2": 19}, "interband_ε2": {"0.5 eV": 40, "0.75 eV": 33, "1 eV": 34, "1.25 eV": 33, "1.5 eV": 27, "2 eV": 19, "3 eV": 15, "5 eV": 8.0}, "plasmonic_quality_−ε1/ε2_at_633_nm": 0.0, "colour_CIELAB": {"L*": 76, "a*": -1, "b*": 1, "C*": 1}, "sunlight_absorbed_by_an_opaque_piece_percent": 45, "daylight_through_a_10_nm_film_percent": 24, "width_of_hyperbolic_range_eV": 0.0, "absorption_of_a_small_sphere_in_water_um2_per_um3": {"400 to 700 nm": 14, "700 to 1350 nm": 5.0}, "mean_interband_ε2_from_800_to_2500_nm": 33}, "structure": {"cell": {"a": 7.62, "b": 4.627, "c": 8.91, "beta": 90.34}, "sites": [["La", "2m", 0.2567, 0, 0.6093], ["La", "2m", 0.2751, 0, 0.1355], ["Ga", "2n", 0.417, 0.5, 0.3797], ["Sn", "1b", 0, 0.5, 0], ["Sn", "2n", 0.0628, 0.5, 0.3453], ["Sn", "2n", 0.3811, 0.5, 0.8698]], "relaxed_in": "r²SCAN", "starting_structure": "a calculated one from the Alexandria database"}, "ground_state": {"method": "r²SCAN", "program": "dft", "energy_above_hull_meV_per_atom": 10, "magnetic_order": "none"}, "notes_on_the_results": {"notes": ["The free electrons' plasma energy is 2.94 eV (3.7 along c, 2.5 along a and 2.5 along b). The plasmon is given for light polarised in the direction in which the crystal conducts best. That polarisation's ε₁ first rises through zero at 0.73 eV, but with an ε₂ of 45 that is too damped to count as a plasmon. The lowest zero that is sharp, or has little loss, is the plasmon at 12.84 eV.", "For light polarised in the direction in which the crystal conducts best, the ε₂ of the transitions between bands is already over 1 at 0.3 eV, the lowest energy that is looked at, so no onset is given. A clear window, in which it stays under 1 just above the plasmon, is looked for only where the plasmon lies under 5 eV.", "At 633 nm, by axis, ε is −3.9 + 24i at 24° from c, 1.7 + 12i along b and 2.1 + 22i at 24° from a. Depending on the polarisation, the reflectance runs from 42 to 59%, a contrast of 17 points.", "The absorption of a small sphere of it in water has no strong, clear peak between 0.5 and 5 eV, but rises to 66 μm² per μm³ by 5 eV. The sphere's plasmon needs ε₁ near −3.5 and a small ε₂.", "From 0.88 eV to 4.03 eV, ε₁ is negative for one polarisation and positive for another, and that is the widest of several such stretches. But to count as hyperbolic it has to be larger in size than ε₂ in both, and no such range is 0.05 eV wide. Within that stretch it comes nearest at 2.47 eV, where ε is −7.2 + 18i at 43° from a and 4.0 + 10i along b."]}, "run_times": {"this_property": ["r²SCAN single point with independent-particle optics (11 atoms, 192 k-points, 96-point k-mesh for the optics, 205 bands, k·p interpolation between the k-points): 58 s on 16 vCPUs (AMD EPYC)."]}}